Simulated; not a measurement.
{"formula": "Fe2TiO4", "space_group": "P2_1", "property": "relaxed structure and formation energy", "method": {"name": "r²SCAN+U (U = 2.5 eV on Fe and 1.4 eV on Ti)", "program": "dft", "known_error": "On oxides and halides with a U in our tests, it missed measured formation enthalpies by 0.03 eV per atom and volumes by 1% on average. Its competing phases and elements may have used any of our builds. Put on one zero, their energies agreed within 0.13 meV per atom in nine of ten, but about one magnetic run in fifty ended in another state."}, "notes": ["DFT took every step of the relaxation. No distortion of lower symmetry was looked for, except any that an order of spins or orbitals brings, so the crystal may be unstable against one.", "The hull is built from a list of measured and predicted phases of these elements, in the same method. Most of those were relaxed by a learned potential and then loosely by DFT, which in a few left the potential's cell as it was.", "The energies of the metals with a U, and of O₂, F₂ and Cl₂, each have a shift that is fitted to measured formation enthalpies.", "A label such as Fe1 counts that element's sites, in the structure's order.", "The formation energy is relative to Fe's fitted energy, Ti's fitted energy and O₂'s fitted energy.", "Its gap is called direct or indirect in the zone of the magnetic cell, which is twice as large as the crystal's primitive cell and folds its bands.", "In our tests on oxides, the gap in r²SCAN with a U missed measured ones by 0.5 eV on average, and was about as often too wide as too narrow.", "r²SCAN+U can choose the wrong magnetic order, or give one to a crystal that really has none.", "With a U, an order of the d orbitals can distort a crystal far more than it really does."], "caution": "Some of these results are doubtful; see the notes after them.", "values": {"formation_energy_eV_per_atom": -2.219, "energy_above_hull_meV_per_atom": 45, "band_gap_eV": 1.72, "gap_is_direct": true, "least_direct_gap_eV": 1.72, "density_g_per_cm3": 4.95, "volume_Å3_per_atom": 10.71, "magnetic_order": "antiferromagnetic", "kind_of_order_is_decided_in_this_method": true, "net_moment_μB_per_formula_unit": 0.0, "dimensions_of_bonding": 3, "is_polar": true, "nearest_neighbours_Å": {"Ti–O": 1.88, "Fe–O": 1.94}, "neighbours": {"Fe1": "6 O at 2.03 to 2.45 Å [FeO₆ octahedron, uneven bonds, angles 70 to 116°]", "Fe2": "5 O at 1.94 to 2.30 Å", "Ti": "6 O at 1.88 to 2.10 Å [TiO₆ octahedron, uneven bonds, angles 81 to 102°]", "O1": "2 Fe at 1.95 and 2.33 Å and 2 Ti at 2.01 and 2.02 Å", "O2": "2 Ti at 1.95 and 1.96 Å and 2 Fe at 2.14 and 2.30 Å", "O3": "4 Fe (3 at 1.94 to 2.13 and 1 at 2.45 Å) and 1 Ti at 2.10 Å", "O4": "1 Ti at 1.88 Å and 3 Fe (1 at 2.03, 1 at 2.12 and 1 at 2.20 Å)"}, "shortest_distances_of_other_pairs_Å": {"Fe–Fe": 2.95, "Ti–Ti": 2.99, "Fe–Ti": 3.1}, "lowest_mixture_of_other_formulas": [{"formula": "FeTiO3", "space_group": "P-1", "share_of_atoms": 0.714, "formation_energy_eV_per_atom": -2.592, "structure_is_from": "the Materials Project"}, {"formula": "Fe3O4", "space_group": "Imma", "share_of_atoms": 0.25, "formation_energy_eV_per_atom": -1.65, "structure_is_from": "the Materials Project"}, {"formula": "Fe", "share_of_atoms": 0.036}], "energy_above_that_mixture_meV_per_atom": 45}, "measured": ["Measured on Fe2TiO4 (Fd-3m): band gap 2.12 eV.", "Measured on Fe2TiO4 (Fd-3m): band gap 2.2 eV.", "Measured on Fe2TiO4 (ulvöspinel, Fd-3m): density 4.78 g/cm³.", "Measured on Fe2TiO4 (ulvöspinel, Fd-3m): density 4.78 g/cm³ (specific gravity of mineral).", "Measured on Fe2TiO4 (ulvospinel, Fd-3m): density 4.776 g/cm³.", "Measured on Fe2TiO4 (Fd-3m): formation enthalpy -1515 kJ/mol (298 K).", "Measured on Fe2TiO4 (spinel, Fd-3m): formation enthalpy -356 kcal/mol (298 K).", "Measured on Fe2TiO4 (spinel, Fd-3m): saturation moment per atom 0.0514 μB.", "Measured on Fe2TiO4 (ulvöspinel, Fd-3m): saturation moment per atom 0.029 μB (in a saturating field, approximate; weak net moment of a nominal antiferromagnet).", "Measured on TiFe2O4 (Fd-3m): volume 11.14 Å³/atom (diffraction)."], "structure": {"cell": {"a": 2.986, "b": 9.948, "c": 5.068, "beta": 95.42}, "sites": [["Fe", "2a", 0.0209, 0, 0.2829], ["Fe", "2a", 0.2085, 0.3571, 0.2221], ["Ti", "2a", 0.4225, 0.6977, 0.2362], ["O", "2a", 0.0413, 0.2822, 0.5549], ["O", "2a", 0.1122, 0.1555, 0.0003], ["O", "2a", 0.3782, 0.8856, 0.0462], ["O", "2a", 0.4139, 0.5412, 0.4429]], "relaxed_in": "r²SCAN+U (U = 2.5 eV on Fe and 1.4 eV on Ti)", "before_relaxation": {"source": "a calculated one from the Materials Project", "space_group": "Cmc2_1", "cell": {"a": 3.001, "b": 10.025, "c": 10.118}, "sites": [["Fe", "4a", 0, 0.1033, 0], ["Fe", "4a", 0, 0.3602, 0.1374], ["Ti", "4a", 0, 0.376, 0.7866], ["O", "4a", 0, 0.0057, 0.2094], ["O", "4a", 0, 0.2452, 0.3204], ["O", "4a", 0, 0.2885, 0.599], ["O", "4a", 0, 0.4635, 0.9524]]}}, "notes_on_the_results": {"notes": ["The crystal's relaxation began in space group Cmc2_1 with 14 atoms in the primitive cell, and didn't keep that symmetry.", "Through its 6 O, Fe1 shares edges with 4 Fe and 2 Ti, and corners with 4 Fe (Fe–O–Fe 109 to 159°) and 4 Ti. Through its 5 O, Fe2 shares edges with 2 Fe and 2 Ti, and corners with 6 Fe (Fe–O–Fe 94 to 159°) and 3 Ti. Through its 6 O, Ti shares edges with 4 Fe and 2 Ti, and corners with 7 Fe.", "Started from a learned potential's guess instead, DFT relaxes the crystal into another form, which isn't clearly lower.", "Another structure of this formula, one built by analogy with a form of Mn₂TiO₄, in space group P4_3, lies 40 meV per atom below the crystal. That structure has a formation energy of −2.259 eV per atom and 11.2 Å³ per atom, and is listed with 28 atoms in its primitive cell. On its own mesh of k-points, that structure's gap is 1.6 eV in r²SCAN+U (a full calculation may find another magnetic order, and a gap that differs by about 1 eV).", "Another structure of this formula, in space group C2/m, lies 34 meV per atom below the crystal.", "The lowest calculated mixture of competing phases rests on the fitted energy of Fe, with which that metal's compounds are usually off by 0.1 eV for each of its atoms, and seldom by over 0.3. Alloys and other metal-rich compounds of Fe are left out in r²SCAN+U, and one of them might lower the mixture.", "Against the structure on which the magnetic orders were first compared, the lowest one's relaxation strains the crystal by up to 11.0% and shifts atoms by up to 0.46 Å.", "Occupations of the d shells' natural orbitals, out of 1 for each spin, with U = 2.5 eV on Fe and 1.4 eV on Ti: Fe1, majority 1.00 × 3, 0.99, 0.98 and minority 0.98, 0.13, 0.08, 0.05, 0.04; Fe2, majority 1.00 × 2, 0.99 × 2, 0.97 and minority 0.97, 0.15, 0.07, 0.06, 0.05; Ti, 0.29 × 2, 0.18, 0.17, 0.14 in both spins.", "The electrons with a U may settle in several states, and this is the lowest that a search found in this cell. The orbitals with a U have less symmetry than the starting structure, and the atoms were free to follow."]}, "run_times": {"relaxation_and_ground_state": ["The learned potential PET-OMat, first guess at the structure, which DFT may not use (14 atoms): 11 s on 4 vCPUs (Intel Xeon).", "r²SCAN+U single point, 34 runs: from 15 s (14 atoms, 80 k-points, light settings) to 99 s (14 atoms, 192 k-points, spin-polarised, light settings) on 4 vCPUs (Intel Xeon), summing to 28 min.", "r²SCAN+U single point, 42 runs (spin-polarised): from 8 s (14 atoms, 180 k-points, light settings) to 2.1 min (28 atoms, 96 k-points, light settings) on 16 vCPUs, summing to 17 min.", "r²SCAN+U search for the lowest filling of the orbitals, 5 runs (spin-polarised, light settings): from 1.8 min (28 atoms, 12 k-points) to 4.9 min (14 atoms, 20 k-points) on 4 vCPUs (Intel Xeon), summing to 18 min.", "r²SCAN+U relaxation, 10 runs (spin-polarised): from 21 s (14 atoms, 80 k-points, 8 steps) to 3.0 min (28 atoms, 32 k-points, 20 steps) on 16 vCPUs, summing to 9.3 min.", "r²SCAN+U relaxation (14 atoms, 48 k-points, spin-polarised, 7 steps): 81 s on 4 vCPUs (Intel Xeon).", "r²SCAN+U single point, 2 runs (light settings): 42 s (14 atoms, 180 k-points) and 5.7 min (28 atoms, 18 k-points, spin-polarised) on 4 vCPUs (Intel Xeon).", "r²SCAN+U single point, 2 runs (28 atoms, 160 k-points, spin-polarised): 11 to 13 min each on 32 vCPUs (Intel Xeon).", "r²SCAN+U single point, 4 runs (28 atoms, 48 k-points, spin-polarised, light settings): 3.1 to 5.4 min each on 16 vCPUs, summing to 16 min.", "r²SCAN+U single point, with its SCF unconverged (28 atoms, 160 k-points, spin-polarised): 8.6 min on 16 vCPUs (AMD EPYC).", "r²SCAN+U single point with band energies, 2 runs (28 atoms, 160 k-points, spin-polarised): 40 s (bands at 37 k-points) and 1.7 min (bands at 88 k-points) on 16 vCPUs (AMD EPYC).", "Together these used 30 vCPU-hours."]}}